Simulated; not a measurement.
{"formula": "RbCuTe", "space_group": "C2/m", "property": "refractive index and optical absorption", "method": {"name": "r²SCAN+rVV10 by independent particles, moved to HSE06's gap, without excitons, local fields, phonons or spin–orbit coupling", "program": "dft", "known_error": "In our tests on 54 crystals with direct gaps over 1.2 eV, it missed the refractive index measured below the gap by 3% on average, while Abbe numbers were about a quarter too high, and absorption near the edge was often only half the measured."}, "notes": ["If p, d or f levels of Te form a band edge, spin–orbit coupling mixes them, which can brighten a weak or forbidden transition, though not one that parity forbids, and can shrink the spread between polarisations.", "The onsets share the error of HSE06's gap. In our tests on 80 compounds of Cu or Ag, HSE06 missed the measured gap by 0.35 eV on average, and was usually too narrow.", "The remaining notes are on the crystal's structure and ground state.", "r²SCAN+rVV10 puts Cu's and Ag's filled d levels too high, so such a compound's gap is typically 0.6 to 1.1 eV too narrow, and can close."], "caution": "Some of these results are doubtful; see the notes after them.", "values": {"refractive_index_at_long_wavelengths": 2.36, "electronic_permittivity": 5.58, "refractive_index_at_589_nm": 2.6, "refractive_index_at_589_nm_by_polarisation": {"at 35° from c": 2.17, "along b": 2.79, "at 47° from a": 2.79}, "birefringence_at_long_wavelengths": 0.465, "birefringence_at_589_nm": 0.62, "abbe_number": null, "onset_of_direct_absorption_at_1_per_μm_eV": 1.73, "onset_above_band_gap_eV": 0.31, "onset_of_direct_absorption_at_10_per_μm_eV": 3.04, "direct_absorption_at_589_nm_per_μm": 1.5, "efficiency_of_an_ideal_solar_cell_0.5_μm_thick_by_direct_absorption_percent": 21.6}, "structure": {"cell": {"a": 13.83, "b": 4.334, "c": 6.434, "beta": 102.01}, "sites": [["Rb", "4i", 0.0975, 0, 0.299], ["Cu", "4i", 0.218, 0, 0.9151], ["Te", "4i", 0.3726, 0, 0.2264]], "relaxed_in": "r²SCAN+rVV10", "starting_structure": "a calculated one from the Open Quantum Materials Database"}, "ground_state": {"method": "r²SCAN+rVV10", "program": "dft", "energy_above_hull_meV_per_atom": 3, "magnetic_order": "none"}, "notes_on_the_results": {"notes": ["Every transition is moved up by 0.53 eV, which makes the least direct gap 1.55 eV, as in HSE06. The band gap in HSE06 is 1.43 eV, and without phonons nothing is absorbed between the two.", "The transition across r²SCAN+rVV10's least direct gap, at Γ, is weak: its Kane energy 2|p|²/m is 0.92 eV, as a mean over polarisations. The first transition at that point whose mean Kane energy is 1 eV or more lies 0.64 eV higher.", "Some polarisation reaches 1 per μm at 1.58 eV, and at 3.26 eV all of them do, a spread of 1.68 eV. The first polarisation lies along b and the last at 33° from c, 90° apart.", "Up to 9 eV, the mean ε₂, smoothed by 0.1 eV, has peaks of 7.7 at 4.3 eV and 7.2 at 5.3 eV.", "Light of 589 nm lies above the direct gap, so the index there is the real part of a complex one, which we haven't tested and which can change fast with the wavelength. The mean index rises by 0.1779 from 656 to 486 nm, for an Abbe number of 9.0, which doesn't count, since the crystal absorbs at or near those wavelengths.", "Sunlight (AM1.5G) offers 31.8 mA/cm² above the band gap of 1.43 eV, of which a film 500 nm thick on a mirror, with no reflection at its front, absorbs 21.0 by direct transitions. With only the radiative loss of a perfect absorber with that gap, a film's efficiency would be 21.6%.", "Spin–orbit coupling, which is left out, narrows the least direct gap by 0.05 eV, and may move the onsets by as much."]}, "run_times": {"this_property": ["HSE06 single point with band energies, 2 runs (6 atoms, 100 k-points): 26 s (bands at 1 k-point) and 33 s (bands at 4 k-points) on 16 vCPUs (Intel Xeon).", "r²SCAN+rVV10 single point with independent-particle optics (6 atoms, 192 k-points, 78 bands, k·p interpolation between the k-points): 72 s on 4 vCPUs (Intel Xeon).", "r²SCAN+rVV10 single point with independent-particle optics (6 atoms, 192 k-points, 1 k-point for the optics, 11 empty bands): 44 s on 4 vCPUs (Intel Xeon).", "Together these used 23 vCPU-minutes."]}}